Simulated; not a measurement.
{"formula": "Li6NBr2Cl", "space_group": "I4/m", "property": "electric field gradients and quadrupole couplings", "method": {"name": "r²SCAN", "program": "dft", "known_error": "In our tests on 74 crystals, 83 quadrupole couplings of various elements lay typically 10% from the measured ones, and within 25% four times in five, though small ones can be far off."}, "notes": ["The gradients are for atoms at rest. Vzz is the tensor's principal value of largest size. A coupling is the size of eQVzz/h, for the isotope's tabulated quadrupole moment Q (Stone, IAEA, INDC(NDS)-0833, 2021). A site's number counts its element's sites in the structure's order.", "The remaining notes are on the crystal's structure and ground state.", "The gap in r²SCAN is typically 20 to 30% too narrow, by our tests."], "values": {"sites": {"Li1": {"Vzz_1e21_V_per_m2": -0.48, "asymmetry": 0.0, "isotope": "7Li", "quadrupole_coupling_size_MHz": 0.461, "highest_NQR_line_MHz": 0.231}, "Li2": {"Vzz_1e21_V_per_m2": -0.44, "asymmetry": 0.13, "isotope": "7Li", "quadrupole_coupling_size_MHz": 0.426, "highest_NQR_line_MHz": 0.213}, "N": {"Vzz_1e21_V_per_m2": -0.64, "asymmetry": 0.0, "isotope": "14N", "quadrupole_coupling_size_MHz": 0.316, "highest_NQR_line_MHz": 0.237}, "Br": {"Vzz_1e21_V_per_m2": 4.64, "asymmetry": 0.0, "isotope": "79Br", "quadrupole_coupling_size_MHz": 34.6, "highest_NQR_line_MHz": 17.3}, "Cl": {"Vzz_1e21_V_per_m2": -0.067, "asymmetry": 0.0, "Vzz_axis": "along c (towards a neighbouring Li)", "isotope": "35Cl", "quadrupole_coupling_size_MHz": 0.132, "highest_NQR_line_MHz": 0.066}}}, "structure": {"cell": {"a": 6.167, "c": 8.728}, "sites": [["Li", "4e", 0, 0, 0.2178], ["Li", "8h", 0.1407, 0.2763, 0], ["N", "2a", 0, 0, 0], ["Br", "4d", 0, 0.5, 0.25], ["Cl", "2b", 0, 0, 0.5]], "relaxed_in": "r²SCAN", "starting_structure": "a calculated one, made by putting other elements into a structure from the Materials Project or the Crystallography Open Database and relaxing it with the learned potential PET-OMat"}, "ground_state": {"method": "r²SCAN", "program": "dft", "energy_above_hull_meV_per_atom": 27, "magnetic_order": "none"}, "notes_on_the_results": {"notes": ["By Löwdin's projections, Cl's p orbital along the axis of Vzz holds 1.91 electrons, and the two across it 1.92 each on average. These counts move charge from anions to cations, so they compare only between sites with like neighbours, and to about 0.03 electron. In our tests an imbalance of under 0.2 electron followed the gradient poorly."]}, "run_times": {"this_property": ["r²SCAN single point with electric field gradients (10 atoms, 6×6×6 k-mesh): 9 s on 4 vCPUs (Intel Xeon).", "r²SCAN single point (10 atoms, 6×6×6 k-mesh): 9 s on 4 vCPUs (Intel Xeon).", "Together these used 72 vCPU-seconds."]}}